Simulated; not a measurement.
{"formula": "Ag3(NO3)2(N3)", "space_group": "Cmc2_1", "property": "piezoelectric response", "method": {"name": "r²SCAN, from the Berry phases and stresses of strained cells, the Born charges and the vibrations at Γ, at 0 K", "program": "dft", "known_error": "In our tests of r²SCAN on three crystals like wurtzite, d₃₃ was 2 to 20% from the measured one, and a soft crystal's coefficients, or those whose electrons' and atoms' parts largely cancel, can be much further off."}, "notes": ["The coefficients are the independent ones of one domain, in Voigt's notation, with x along a and y in the plane of a and b. e is for a held strain, and d for a free crystal. Both change sign in the inverted crystal.", "The remaining notes are on the crystal's structure and ground state.", "r²SCAN makes azides too stable beside N₂. So an azide can seem stable though the real one would release energy by giving off N₂.", "r²SCAN puts Cu's and Ag's filled d levels too high, so such a compound's gap is typically 0.8 to 1.5 eV too narrow, and can close."], "caution": "Some of these results are doubtful; see the notes after them.", "values": {"largest_longitudinal_e_C_per_m2": 0.48, "largest_longitudinal_d_pC_per_N": null, "largest_shear_d_pC_per_N": null, "size_of_hydrostatic_d_pC_per_N": null, "largest_longitudinal_g_mV_m_per_N": null, "largest_thickness_coupling_k2_percent": 5.2, "largest_shear_thickness_coupling_k2_percent": null, "largest_clamped_film_e31f_C_per_m2": 0.87, "largest_harvesting_figure_GPa": null, "e_C_per_m2": {"e15": 0.42, "e24": -0.23, "e31": 0.35, "e32": -0.23, "e33": 0.12}, "d_pC_per_N": null, "elastic_constants_GPa": {"C11": 71.4, "C12": 25.6, "C13": 39.4, "C22": 33.2, "C23": 36.5, "C33": 76.4, "C44": 13.4, "C55": 3.7, "C66": 3.5}}, "structure": {"cell": {"a": 13.205, "b": 5.857, "c": 9.278}, "sites": [["Ag", "4a", 0, 0.0774, 0], ["Ag", "8b", 0.1374, 0.4087, 0.4387], ["N", "4a", 0, 0.2939, 0.5876], ["N", "4a", 0, 0.3234, 0.713], ["N", "4a", 0, 0.3585, 0.8378], ["N", "8b", 0.1979, 0.1288, 0.1697], ["O", "8b", 0.1122, 0.1676, 0.2238], ["O", "8b", 0.2016, 0.0614, 0.0399], ["O", "8b", 0.2235, 0.3416, 0.7399]], "relaxed_in": "r²SCAN", "starting_structure": "a measured one from the Crystallography Open Database"}, "ground_state": {"method": "r²SCAN", "program": "dft", "energy_above_hull_meV_per_atom": 168, "magnetic_order": "none"}, "notes_on_the_results": {"notes": ["Strain coefficients, for a free crystal, as calculated but too unsure to count: d₁₅ = 112, d₂₄ = −17.5, d₃₁ = 8.5, d₃₂ = −21.9 and d₃₃ = 7.7 pC/N.", "The longitudinal e is largest in size along (x, y, z) = (0.79, 0.00, 0.61), at +0.48 C/m². Of that, −0.29 comes from the electrons with the atoms held, and +0.77 from the atoms' shifts.", "A plate's most nearly longitudinal thickness vibration has a coupling k² of up to 5.2%, with the plate's normal along (x, y, z) = (0.79, 0.00, 0.61). Along it, the static permittivity with the cell held is 7.8, and the stiffness against stretching is 61 GPa. A shear thickness vibration's k² is too unsure to count as a result, since a small error in the forces would change it by more than a quarter.", "In a film that its substrate holds in the plane, the transverse coefficient e₃₁,f, which is the charge on its faces for a stretch in the plane, is up to 0.87 C/m² in size, with the film's normal along (x, y, z) = (0.96, 0.00, 0.28). With that normal, e₃₁,f is −0.87 C/m² for a stretch along (x, y, z) = (−0.28, 0.00, 0.96), against −0.43 for one across that. Of the −0.87, +0.69 comes from the electrons with the atoms held, and −1.56 from the atoms' shifts. Its square over the permittivity is too unsure to count as a result, since a small error in the forces would change that by more than a quarter.", "The strain coefficients d are too unsure to count one by one, since together they would change by more than a quarter with C₁₁, C₂₂, … C₆₆ each 1 GPa stiffer and the vibrations stiffer by their likely error. Most of that change comes from the vibrations, the lowest of which is at 29 cm⁻¹. So stiffened, the largest longitudinal d would be 29.0 pC/N, a plate's largest voltage coefficient g would be 338 mV m/N and the largest shear coefficient would be 65.0 pC/N. The hydrostatic coefficient is too unsure to count as a result, since a small error in the forces would change it by more than a quarter. For a field along the polar axis, in whichever sense gives the larger result, the least of the three principal strain coefficients is −8.5 pC/N.", "Those oversensitive figures came out as follows: the shear k² 44.6%, e₃₁,f²/ε 9.8 GPa, the largest longitudinal d 48.1 pC/N, a plate's largest g 469.3 mV m/N, the largest shear coefficient 112.5 pC/N and the hydrostatic coefficient 5.7 pC/N."]}, "run_times": {"this_property": ["r²SCAN DFPT Γ-point phonons, permittivity and Born charges with their ground state (28 atoms, 48 k-points, further k-points of its own for the field's response): 1.7 min on 16 vCPUs (AMD EPYC).", "r²SCAN DFPT Γ-point phonons with their ground state (28 atoms, 192 k-points): 3.5 min on 16 vCPUs (AMD EPYC).", "r²SCAN single point with Berry-phase polarisation (28 atoms, 75 k-points): 53 s on 4 vCPUs (Intel Xeon).", "r²SCAN single point with Berry-phase polarisation, 6 runs (28 atoms, 75 k-points): 8 to 19 s each on 16 vCPUs, summing to 65 s.", "Together these used 1.7 vCPU-hours."]}}